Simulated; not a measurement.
{"formula": "Co5Pt", "space_group": "P-62m", "property": "Bader charges", "method": {"name": "r²SCAN, with Bader's analysis of the density", "program": "our DFT code", "known_error": "In our tests on over 100 crystals, our DFT code's and VASP's mean charges of an element differed by 0.01 e in the median, and by about 0.3 e at most, in perchlorates, where our DFT code's match a calculation with all the electrons."}, "notes": ["A Bader charge is not an oxidation state: in a salt it's usually smaller, and in an alloy it also counts how the atoms share the space.", "Our own script averages the atoms' charges, and gives any maximum of the density on a bond between two like atoms of a non-metal or metalloid to those atoms.", "Electrons between the atoms, as in an electride, count as an atom's unless the density has a maximum there.", "The values leave out spin–orbit coupling.", "The remaining notes are on the crystal's structure and ground state.", "r²SCAN puts the magnetic metals Cr, Fe and Co too low in energy beside many of their compounds, so one that has been made can seem unstable, most of all where that element is among its competing phases.", "r²SCAN can give a metal moments that are too large, or that the real one lacks, and can choose the wrong order."], "values": {"mean_charges_e": {"Co": 0.18, "Pt": -0.9}, "mean_basin_volumes_Å3": {"Co": 10.5, "Pt": 16.8}}, "structure": {"cell": {"a": 4.431, "c": 4.076}, "sites": [["Co", "2c", "1/3", "2/3", 0], ["Co", "3g", 0.3465, 0, 0.5], ["Pt", "1a", 0, 0, 0]], "relaxed_in": "r²SCAN", "starting_structure": "a calculated one from the Alexandria database"}, "ground_state": {"method": "r²SCAN", "program": "our DFT code", "energy_above_hull_meV_per_atom": 46, "magnetic_order": "ferromagnetic"}, "run_times": {"this_property": ["Our DFT code, r²SCAN single point with Bader charges (6 atoms, 1,452 k-points, spin-polarised): 91 s on 4 vCPUs (AMD EPYC)."]}}